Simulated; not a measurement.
{"formula": "Ba5SrSb4", "space_group": "C2/m", "property": "electric field gradients and quadrupole couplings", "method": {"name": "r²SCAN+rVV10", "program": "dft", "known_error": "In our tests on 74 crystals, 83 quadrupole couplings of various elements lay typically 10% from the measured ones, and within 25% four times in five, though small ones can be far off."}, "notes": ["The gradients are for atoms at rest. Vzz is the tensor's principal value of largest size. A coupling is the size of eQVzz/h, for the isotope's tabulated quadrupole moment Q (Stone, IAEA, INDC(NDS)-0833, 2021). A site's number counts its element's sites in the structure's order.", "Spin–orbit coupling is left out, which can move the gradients at and beside Sb. In our tests it moved some heavy elements' by next to nothing, and Bi's in Bi₂Se₃ by over half."], "caution": "Some of these results are doubtful; see the notes after them.", "structure": {"cell": {"a": 17.918, "b": 5.682, "c": 8.503, "beta": 89.8}, "sites": [["Ba", "2a", 0, 0, 0], ["Ba", "4i", 0.3417, 0, 0.9847], ["Ba", "4i", 0.3415, 0, 0.5191], ["Sr", "2c", 0, 0, 0.5], ["Sb", "4i", 0.1852, 0, 0.2495], ["Sb", "4i", 0.4843, 0, 0.2553]], "relaxed_in": "r²SCAN+rVV10", "starting_structure": "a calculated one from the Alexandria database"}, "values": {"sites": {"Ba1": {"Vzz_1e21_V_per_m2": 12.7, "asymmetry": 0.26, "isotope": "137Ba", "quadrupole_coupling_size_MHz": 72.5, "highest_NQR_line_MHz": 36.7}, "Ba2": {"Vzz_1e21_V_per_m2": 4.44, "asymmetry": 0.32, "isotope": "137Ba", "quadrupole_coupling_size_MHz": 25.3, "highest_NQR_line_MHz": 12.9}, "Ba3": {"Vzz_1e21_V_per_m2": 3.37, "asymmetry": 0.1, "isotope": "137Ba", "quadrupole_coupling_size_MHz": 19.2, "highest_NQR_line_MHz": 9.62}, "Sr": {"Vzz_1e21_V_per_m2": 7.11, "asymmetry": 0.55, "isotope": "87Sr", "quadrupole_coupling_size_MHz": 52.4, "highest_NQR_line_MHz": 8.52}, "Sb1": {"Vzz_1e21_V_per_m2": -7.58, "asymmetry": 0.3, "Vzz_axis": "along b", "isotope": "121Sb", "quadrupole_coupling_size_MHz": 99.5, "highest_NQR_line_MHz": 29.3}, "Sb2": {"Vzz_1e21_V_per_m2": 9.8, "asymmetry": 0.81, "Vzz_axis": "along b", "isotope": "121Sb", "quadrupole_coupling_size_MHz": 129, "highest_NQR_line_MHz": 35.1}}}, "ground_state": {"method": "r²SCAN+rVV10", "program": "dft", "energy_above_hull_meV_per_atom": 78, "magnetic_order": "none"}, "notes_on_the_results": {"notes": ["By Löwdin's projections, Sb1's p orbital along the axis of Vzz holds 1.36 electrons, and the two across it 1.34 each on average; Sb2's p orbital along the axis of Vzz holds 1.32 electrons, and the two across it 1.33 each on average. These counts move charge from anions to cations, so they compare only between sites with like neighbours, and to about 0.03 electron. In our tests an imbalance of under 0.2 electron followed the gradient poorly.", "At Ba1, Ba2, Ba3 and Sr, a coarser mesh of k-points may change the gradient by up to a quarter, or by 0.04 × 10²¹ V/m² where it is small.", "Where the asymmetry is near 1, Vzz's sign and axis say little.", "The remaining notes are on the crystal's structure and ground state.", "The ground state's bands, in r²SCAN+rVV10, touch or overlap only slightly, and that functional can close a real gap."]}, "run_times": {"this_property": ["r²SCAN+rVV10 single point with electric field gradients, 2 runs (10 atoms): 32 s (480 k-points) and 45 s (900 k-points) on 16 vCPUs (AMD EPYC).", "r²SCAN+rVV10 single point (10 atoms, 192 k-points): 21 s on 16 vCPUs (AMD EPYC).", "Together these used 26 vCPU-minutes."]}}